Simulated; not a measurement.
{"conductor": "AuAl2 (fluorite)", "space_group": "Fm-3m (225)", "shape": "a free-standing (110) film", "atoms_in_the_bare_cut's_repeat": "Al4Au2", "nominal_thickness_nm_at_r²SCAN's_lattice": 0.42, "series": ["The (110) films of AuAl2 (fluorite)"], "about": "The ballistic conductance counts the channels that are open along the current, with the atoms at rest. It's the most that this perfect periodic structure could pass, with ideal contacts, and isn't a resistivity: a real line conducts far less once it's longer than a mean free path, and roughness can scatter its surface's states most.", "method": "Plane-wave PAW DFT in VASP, in r²SCAN, PBEsol, RPBE and PBEsol+SOC, at 450 eV, with the datasets Al and Au, about 15 Å of vacuum and no dipole correction. The structure is r²SCAN's, and in PBEsol and RPBE it's scaled evenly to that method's own bulk volume, without being relaxed again. PBEsol+SOC adds spin–orbit coupling to PBEsol's converged potential, without further self-consistency. The self-consistent run, which gives the work function, has a Gaussian smearing of 0.06 eV, and k-points that span 60 Å or more. In its fixed potential we took the bands and their slopes at 244 k-points in r²SCAN, on a mesh that is 2 times as fine near the Fermi level. Our own script then continued each level linearly across its cell of that mesh, found the chemical potential at 300 K, and averaged the number of open channels over the electrons' energies. The bulk's values are calculated likewise, along the same direction. The nominal thickness is that of a layer that holds the conductor's atoms at the bulk's mean volume for an atom. The excess energy is at 0 K, over as much of the bulk crystal as its atoms make. 1 fΩ m² is 10⁻¹⁵ Ω m², and one quantum is 77.5 µS.", "structure_found_by": "It's a flat cut through the crystal. It keeps r²SCAN's bulk lattice along its plane, in the shortest repeat. PBEsol relaxed all its atoms, both as cut and from a shaken start with no symmetry. The shaken one ended no lower, to within 4 meV, so r²SCAN then relaxed the other. Longer repeats and other packings weren't searched, so it needn't be the lowest form, and a real film might reconstruct or break up. r²SCAN's relaxation has 0.1 eV of smearing, and k-points that span 40 Å or more. With those it also tried a start with parallel moments and one with mixed signs. No moment of 0.1 μB stayed that lowers the cell by 3 meV, so the final runs start with no spin.", "tests": "Our sums gave free electrons' exact conductance within 1% in one, two and three dimensions, but they can miscount at a node or a small gap, usually upwards, unless the mesh there is very fine. Several metals' bulk conductances are within about 1% of those that a second code, our DFT code, gave by another method, and CoSi's and CuAl2's within 3%. A finer mesh moved most tested bulks' by at most about 1%. In seven films, of Cu, Ru, Mo, NiAl, MoP, CoSi and NbAs, a cutoff of 600 eV, 5 Å more vacuum, denser k-points or a finer mesh for the bands moved r²SCAN's conductance by at most 1.1%, its excess energy by 0.4% and its work function by 0.03 eV (0.7%). ", "lab_check": "The conductance hasn't been checked against measurements. The work functions missed our check, on 24 clean faces of ten elements, in films of 1.5 nm or more, against Derry, Kern and Worth's recommended values (as arXiv:1902.07811 quotes them). On average r²SCAN's were 0.28 eV (5.9%) off, PBEsol's 0.20 eV (4.2%) and RPBE's 0.41 eV (8.7%), mostly too low, where our mark was 5%. Their changes between faces were 38 to 43% off, against a mark of 35%, though about 89% had the right sign.", "results": {"r²SCAN": {"ballistic_conductance_along": {"[1-10]": {"in_quanta_of_2e2_over_h_per_nm_of_width": 3.36, "per_area_of_the_cross_section_per_fOhm_m2": 0.613, "the_bulk's_per_fOhm_m2": 0.712, "over_the_bulk's": 0.861, "quanta_with_the_chemical_potential_shifted_by_eV": {"-0.2": 3.75, "-0.1": 3.54, "+0.1": 3.22, "+0.2": 3.52}, "conductivity_over_the_bulk's_if_all_states_had_one_lifetime": 0.708}, "[001]": {"in_quanta_of_2e2_over_h_per_nm_of_width": 3.63, "per_area_of_the_cross_section_per_fOhm_m2": 0.662, "the_bulk's_per_fOhm_m2": 0.734, "over_the_bulk's": 0.903, "quanta_with_the_chemical_potential_shifted_by_eV": {"-0.2": 3.95, "-0.1": 3.75, "+0.1": 3.72, "+0.2": 3.99}, "conductivity_over_the_bulk's_if_all_states_had_one_lifetime": 0.774}}, "density_of_states_at_the_chemical_potential_per_eV_and_atom_of_the_conductor": 0.317, "the_bulk's_density_of_states": 0.292, "work_function_eV": 4.53, "excess_energy_eV_per_atom": 0.667, "excess_energy_per_nominal_surface_J_m2": 1.26}, "PBEsol": {"lengths_scaled_by": 0.9993, "ballistic_conductance_along": {"[1-10]": {"in_quanta_of_2e2_over_h_per_nm_of_width": 3.37, "per_area_of_the_cross_section_per_fOhm_m2": 0.615, "the_bulk's_per_fOhm_m2": 0.717, "over_the_bulk's": 0.857, "quanta_with_the_chemical_potential_shifted_by_eV": {"-0.2": 3.79, "-0.1": 3.56, "+0.1": 3.33, "+0.2": 4.13}, "conductivity_over_the_bulk's_if_all_states_had_one_lifetime": 0.682}, "[001]": {"in_quanta_of_2e2_over_h_per_nm_of_width": 3.7, "per_area_of_the_cross_section_per_fOhm_m2": 0.676, "the_bulk's_per_fOhm_m2": 0.742, "over_the_bulk's": 0.911, "quanta_with_the_chemical_potential_shifted_by_eV": {"-0.2": 4.08, "-0.1": 3.8, "+0.1": 3.87, "+0.2": 4.26}, "conductivity_over_the_bulk's_if_all_states_had_one_lifetime": 0.766}}, "density_of_states_at_the_chemical_potential_per_eV_and_atom_of_the_conductor": 0.345, "the_bulk's_density_of_states": 0.302, "work_function_eV": 4.5, "excess_energy_eV_per_atom": 0.672, "excess_energy_per_nominal_surface_J_m2": 1.27}, "RPBE": {"lengths_scaled_by": 1.015, "ballistic_conductance_along": {"[1-10]": {"in_quanta_of_2e2_over_h_per_nm_of_width": 3.32, "per_area_of_the_cross_section_per_fOhm_m2": 0.598, "the_bulk's_per_fOhm_m2": 0.698, "over_the_bulk's": 0.856, "quanta_with_the_chemical_potential_shifted_by_eV": {"-0.2": 3.77, "-0.1": 3.53, "+0.1": 3.13, "+0.2": 3.56}, "conductivity_over_the_bulk's_if_all_states_had_one_lifetime": 0.657}, "[001]": {"in_quanta_of_2e2_over_h_per_nm_of_width": 3.76, "per_area_of_the_cross_section_per_fOhm_m2": 0.676, "the_bulk's_per_fOhm_m2": 0.727, "over_the_bulk's": 0.931, "quanta_with_the_chemical_potential_shifted_by_eV": {"-0.2": 4.03, "-0.1": 3.78, "+0.1": 3.97, "+0.2": 4.17}, "conductivity_over_the_bulk's_if_all_states_had_one_lifetime": 0.775}}, "density_of_states_at_the_chemical_potential_per_eV_and_atom_of_the_conductor": 0.376, "the_bulk's_density_of_states": 0.309, "work_function_eV": 4.32, "excess_energy_eV_per_atom": 0.521, "excess_energy_per_nominal_surface_J_m2": 0.95}, "PBEsol+SOC": {"lengths_scaled_by": 0.9993, "ballistic_conductance_along": {"[1-10]": {"in_quanta_of_2e2_over_h_per_nm_of_width": 3.14, "per_area_of_the_cross_section_per_fOhm_m2": 0.574, "the_bulk's_per_fOhm_m2": 0.666, "over_the_bulk's": 0.862, "quanta_with_the_chemical_potential_shifted_by_eV": {"-0.2": 3.59, "-0.1": 3.41, "+0.1": 3.06, "+0.2": 3.61}, "conductivity_over_the_bulk's_if_all_states_had_one_lifetime": 0.704}, "[001]": {"in_quanta_of_2e2_over_h_per_nm_of_width": 3.46, "per_area_of_the_cross_section_per_fOhm_m2": 0.632, "the_bulk's_per_fOhm_m2": 0.661, "over_the_bulk's": 0.956, "quanta_with_the_chemical_potential_shifted_by_eV": {"-0.2": 3.89, "-0.1": 3.49, "+0.1": 3.46, "+0.2": 3.91}, "conductivity_over_the_bulk's_if_all_states_had_one_lifetime": 0.72}}, "density_of_states_at_the_chemical_potential_per_eV_and_atom_of_the_conductor": 0.36, "the_bulk's_density_of_states": 0.302}}, "agreement_on_the_conductance_per_area": {"[1-10]": {"range_across_methods_as_percent_of_their_mean": 7, "it_is": "below the bulk's in every method"}, "[001]": {"range_across_methods_as_percent_of_their_mean": 7, "it_is": "below the bulk's in every method"}}, "inside_the_film": {"about": "In r²SCAN. The shares of the conductance along [1-10] weigh each state by its projections on the atoms' spheres, which favour d orbitals.", "layers": 2, "spacings_of_the_top_layers_in_the_bulk_and_here_A": [[2.123, 2.047]], "percent_of_the_conductance_by_layer_from_the_top": [["Al2Au", 50.0], ["Al2Au", 50.0]]}, "structure_in_r²SCAN": {"repeat_A": [[4.2457, 0.0, 0.0], [0.0, 6.0043, 0.0]], "currents'_directions": {"[1-10]": [1.0, 0.0, 0.0], "[001]": [0.0, 1.0, 0.0]}, "atoms_A": [["Au", 0.0, 6.004, 7.515], ["Al", 2.123, 1.484, 7.532], ["Al", 2.123, 4.521, 7.532], ["Au", 2.123, 3.002, 9.585], ["Al", 0.0, 4.486, 9.568], ["Al", 0.0, 1.518, 9.568]]}, "run_times": ["r²SCAN relaxation of a bulk crystal, in VASP, 2 runs (3 atoms): 28 to 55 s each on 16 vCPUs (AMD EPYC, Intel Xeon).", "r²SCAN bands of a bulk crystal, in VASP (3 atoms): 250 s on 32 vCPUs (AMD EPYC).", "PBEsol relaxation of a bulk crystal, in VASP, 2 runs (3 atoms): 12 to 22 s each on 16 vCPUs (AMD EPYC, Intel Xeon).", "PBEsol bands of a bulk crystal, in VASP (3 atoms): 193 s on 32 vCPUs (AMD EPYC).", "RPBE relaxation of a bulk crystal, in VASP, 2 runs (3 atoms): 10 to 20 s each on 16 vCPUs (Intel Xeon).", "RPBE bands of a bulk crystal, in VASP (3 atoms): 157 s on 32 vCPUs (AMD EPYC).", "PBEsol bands with spin–orbit coupling of a bulk crystal, in VASP (3 atoms): 761 s on 32 vCPUs (Intel Xeon).", "PBEsol relaxation of a film, in VASP, 2 runs (6 atoms): 27 to 108 s each on 16 vCPUs (AMD EPYC).", "r²SCAN relaxation of a film, in VASP (6 atoms): 152 s on 16 vCPUs (AMD EPYC).", "r²SCAN single point of a film, in VASP, 2 runs (6 atoms): 168 to 284 s each on 16 vCPUs (AMD EPYC, Intel Xeon).", "r²SCAN bands of a film, in VASP (6 atoms): 895 s on 16 vCPUs (Intel Xeon).", "r²SCAN single point of a bulk crystal, in VASP (3 atoms): 153 s on 16 vCPUs (AMD EPYC).", "PBEsol bands of a film, in VASP (6 atoms): 379 s on 16 vCPUs (Intel Xeon).", "PBEsol single point of a bulk crystal, in VASP (3 atoms): 56 s on 16 vCPUs (AMD EPYC).", "RPBE bands of a film, in VASP (6 atoms): 305 s on 16 vCPUs (Intel Xeon).", "RPBE single point of a bulk crystal, in VASP (3 atoms): 65 s on 16 vCPUs (AMD EPYC).", "PBEsol bands with spin–orbit coupling of a film, in VASP (6 atoms): 1,455 s on 16 vCPUs (Intel Xeon)."]}